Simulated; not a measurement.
{"material": "amorphous SiO₂/largely crystalline HfO₂ with an oxide layer of 50% Dy and 50% Ga", "family": "dipole layers between amorphous silica and largely crystalline hafnia", "design": {"dopant": "Ga", "codopant": "Dy", "share": 50}, "added_cations_1e14_per_cm2": {"Dy": 3.63, "Ga": 3.63}, "method": "Learned potentials made this structure. NEP89 quenched the two films, and PET-MAD relaxed them, and then, with every mass set to 25 u, melted the middle of the stack at 5000 K, held it at 3200 K for 4.5 ps, cooled it to 1400 K in 9 ps and then to 100 K, and relaxed it. r²SCAN in our DFT code at 500 eV (PAW, Γ point, dipole correction) then relaxed it for up to 12 steps, towards 0.12 eV/Å. Atoms tagged 0 stayed where the potentials put them, and those tagged 2 moved as one body. The undoped stacks' and crystalline oxides' values were calculated beforehand in our DFT code, with the same PAW files. A threshold shift is the vacuum step of a blank, which is the same stack with a layer of HfO₂, less this stack's. The learned potential is poor for open 4f shells, so it melted Y in place of Dy, and only the DFT relaxation tells the two apart. There Dy is trivalent, with its 4f electrons held in the core, so their levels are left out of the gap.", "check_against_measurements": "This method missed its check: for six elements, differences between mean shifts were 0.32 V off, where 0.25 was allowed and predicting no change gives 0.44. That supports a large change's direction, and not its size. The other quantities are unchecked. Measured with Dy alone, in other stacks: about −0.25 V from a 1 nm cap, of which an unknown share reached the interface (Van Elshocht et al., Journal of Vacuum Science and Technology B 27, 209, 2009). No measured shift was compared for Ga.", "limits": "There is no silicon channel, gate metal or fixed charge, and the layer was put at the interface by hand. The potentials have no explicit long-range electrostatics. PET-MAD's energies favour large dipoles more than r²SCAN's do, so it probably exaggerates differences between layers. The slab's free faces can set its gap. The melt's height is fixed by an assumed volume for each oxide, which the added thickness mostly repeats.", "note": "This is one small glass. Its step scatters from glass to glass by 0.6 to 1.2 V, depending on the layer, so only the mean of many is a prediction. A state's shares are as our DFT code divides it among the atoms, and another division would give other shares.", "caution": "Some of these results are doubtful; see the notes after them.", "zero_of_the_shifts": "The blank only adds HfO₂ to HfO₂, which should shift nothing, yet its vacuum step lies 0.26 ± 0.05 V from that of the stack with no layer, for an unknown cause. So the zero of these shifts is unsure by about that much, and those from the blank were mostly more negative than the measured ones. This layer's mean shift is negative from the blank and positive from the stack with no layer, so the calculation doesn't show which way it moves a threshold.", "threshold_shift_of_all_cells_V": {"mean": -0.204, "standard_error": 0.069, "cells": 127, "mean_from_the_stack_with_no_layer": 0.061}, "r2SCAN": {"vacuum_step_hafnia_less_silica_eV": -0.188, "slab_gap_eV": 3.452, "highest_filled_state_shares": {"O": 0.94, "Si": 0.0, "Hf": 0.05, "Ga": 0.0, "Dy": 0.0}, "lowest_empty_state_shares": {"O": 0.58, "Si": 0.04, "Hf": 0.11, "Ga": 0.13, "Dy": 0.15}, "threshold_shift_V": -1.735, "largest_force_left_eV_per_angstrom": 0.258, "dopants": {"Dy": {"effective_coordination_number": 5.19, "oxygen_bond_angstrom": 2.269, "share_of_its_oxygens_on_Si": 0.14, "share_of_its_oxygens_on_Hf": 0.77}, "Ga": {"effective_coordination_number": 3.77, "oxygen_bond_angstrom": 1.847, "share_of_its_oxygens_on_Si": 0.47, "share_of_its_oxygens_on_Hf": 0.47}}, "Si_O_Si_bridges": 44, "oxygens_on_one_Si": 8, "O_O_bonds": 0}, "structure_from_the_learned_potentials": {"cell_angstrom": [10.5, 10.5, 29.0], "elements": "O O O O O Si O Si O O O O Si O Si O Si O Si O O O O Si O Si Si Si O Si O O O Si O Si Si O Si Si O O Si O O Si O Si O O O O O O O Si Si O O O O Si O O O O O O Si O O Si O O O O Hf O Hf Hf Hf Hf O O O O O O O Hf O O O O O O Hf O Hf Hf O O O O O O Hf O O O O Hf O Hf O O O Hf O Hf O O O O Hf O O O O O Hf Hf Hf O O Hf Hf O O Hf O Hf Hf Hf Ga O Ga Dy O Dy Ga O O O O O O Dy O Dy O O O Ga", "tags": "11101000101010011001111111101001000111111101001000110011101000000100001011211122222121222121112122121111212211212121222222112212221211111211211211111111111111111111", "positions_angstrom": [[3.83, 1.932, 10.34], [2.364, 7.709, 9.936], [5.867, 5.536, 11.633], [7.817, 4.798, 8.074], [0.298, 4.24, 12.165], [1.522, 1.25, 6.324], [5.402, 3.393, 7.818], [4.64, 0.647, 6.455], [6.978, 2.019, 12.555], [2.52, 8.545, 5.504], [4.09, 4.746, 9.839], [1.077, 5.396, 6.804], [4.498, 0.6, 9.613], [9.558, 6.74, 8.036], [8.636, 4.002, 6.918], [9.468, 0.981, 9.394], [2.051, 7.283, 11.452], [3.071, 0.876, 6.21], [10.462, 2.067, 8.677], [5.606, 2.036, 15.183], [1.928, 8.508, 12.522], [7.586, 6.644, 9.939], [4.407, 10.317, 15.145], [9.998, 5.464, 11.497], [5.677, 0.272, 10.727], [0.62, 9.442, 12.804], [4.236, 1.335, 14.61], [1.106, 8.886, 6.221], [8.568, 5.738, 12.215], [4.436, 5.568, 5.822], [0.708, 10.421, 5.761], [0.735, 2.81, 9.917], [4.964, 9.688, 5.821], [10.241, 6.297, 6.616], [1.336, 2.779, 5.718], [6.682, 0.519, 12.017], [4.324, 5.152, 11.382], [8.102, 10.361, 11.427], [3.525, 2.314, 11.886], [9.486, 0.524, 10.952], [3.255, 6.275, 11.868], [9.638, 5.033, 9.981], [2.011, 4.146, 6.35], [9.851, 8.686, 13.522], [1.316, 8.785, 7.848], [4.153, 4.334, 8.302], [1.895, 2.201, 12.249], [5.995, 3.208, 6.293], [0.04, 7.7, 5.838], [4.352, 5.691, 7.443], [0.546, 6.679, 11.509], [0.996, 0.004, 13.975], [7.597, 3.036, 6.188], [9.241, 5.176, 5.949], [3.236, 10.074, 9.558], [0.544, 2.806, 11.515], [7.226, 6.419, 11.522], [9.753, 3.099, 7.659], [6.991, 7.788, 12.27], [5.626, 4.54, 5.428], [3.855, 8.33, 7.743], [4.02, 8.399, 6.113], [4.667, 7.1, 5.377], [5.421, 1.825, 5.689], [1.115, 1.322, 7.869], [6.614, 10.146, 13.419], [2.792, 3.655, 7.704], [5.012, 0.698, 8.039], [2.661, 8.774, 8.765], [3.067, 4.83, 5.308], [3.98, 3.814, 12.234], [8.626, 5.834, 9.004], [3.814, 5.331, 17.849], [7.884, 5.003, 17.882], [2.184, 1.955, 23.69], [5.695, 5.376, 19.879], [3.414, 9.163, 16.744], [5.85, 8.114, 19.977], [7.434, 8.353, 23.263], [2.182, 5.766, 22.168], [0.434, 8.354, 23.266], [0.434, 3.102, 23.265], [7.434, 6.88, 21.875], [2.037, 7.671, 16.18], [0.433, 9.604, 21.681], [0.508, 7.799, 18.359], [0.434, 1.631, 21.876], [5.685, 7.208, 23.689], [0.434, 4.354, 21.683], [6.477, 10.086, 15.749], [9.182, 9.647, 23.636], [9.395, 6.626, 16.247], [2.159, 5.538, 19.931], [7.006, 0.022, 17.773], [9.183, 1.955, 23.689], [9.097, 2.854, 19.626], [3.934, 8.353, 23.266], [7.433, 1.63, 21.875], [5.533, 1.369, 18.586], [5.683, 5.766, 22.167], [7.762, 3.779, 15.152], [0.369, 5.146, 17.945], [7.152, 2.561, 17.909], [0.151, 3.027, 14.766], [2.183, 7.206, 23.692], [1.68, 0.289, 19.61], [5.683, 0.517, 22.165], [9.184, 7.206, 23.691], [1.745, 10.397, 16.681], [3.951, 0.24, 17.956], [3.932, 4.352, 21.684], [0.126, 9.462, 19.528], [7.433, 9.604, 21.679], [2.13, 6.495, 18.025], [3.932, 9.603, 21.682], [5.38, 8.644, 16.672], [2.181, 9.648, 23.64], [2.183, 0.518, 22.166], [0.434, 6.881, 21.876], [9.184, 0.518, 22.164], [5.683, 1.957, 23.69], [5.683, 4.398, 23.642], [2.126, 2.945, 19.547], [9.065, 8.156, 19.939], [7.433, 3.102, 23.266], [3.934, 1.63, 21.876], [9.212, 5.385, 20.071], [3.933, 6.879, 21.879], [7.431, 4.353, 21.682], [2.18, 4.397, 23.642], [7.379, 4.012, 19.612], [9.184, 5.767, 22.166], [7.279, 9.233, 19.6], [6.064, 6.057, 16.108], [5.611, 2.922, 19.918], [2.239, 1.405, 18.058], [3.911, 4.117, 19.528], [9.183, 4.396, 23.639], [2.909, 2.063, 15.157], [8.911, 1.333, 18.119], [5.684, 9.648, 23.639], [0.36, 3.901, 19.576], [9.234, 6.66, 18.512], [3.934, 3.102, 23.267], [7.565, 7.026, 16.15], [3.362, 7.985, 18.405], [1.284, 1.761, 14.387], [9.68, 4.259, 16.14], [4.061, 2.729, 17.913], [0.18, 8.876, 16.013], [8.001, 8.807, 13.318], [0.176, 9.988, 11.328], [9.807, 1.834, 11.875], [0.176, 2.356, 17.703], [5.952, 0.303, 20.121], [8.108, 0.902, 15.508], [7.584, 7.721, 17.934], [5.386, 6.987, 18.293], [9.812, 10.052, 17.678], [6.04, 4.0, 16.467], [7.706, 8.578, 15.158], [9.082, 0.314, 19.933], [4.194, 1.311, 12.964], [7.474, 2.176, 14.336]]}, "structure_after_r2SCAN": {"cell_angstrom": [10.5, 10.5, 29.0], "elements": "O O O O O Si O Si O O O O Si O Si O Si O Si O O O O Si O Si Si Si O Si O O O Si O Si Si O Si Si O O Si O O Si O Si O O O O O O O Si Si O O O O Si O O O O O O Si O O Si O O O O Hf O Hf Hf Hf Hf O O O O O O O Hf O O O O O O Hf O Hf Hf O O O O O O Hf O O O O Hf O Hf O O O Hf O Hf O O O O Hf O O O O O Hf Hf Hf O O Hf Hf O O Hf O Hf Hf Hf Ga O Ga Dy O Dy Ga O O O O O O Dy O Dy O O O Ga", "tags": "11101000101010011001111111101001000111111101001000110011101000000100001011211122222121222121112122121111212211212121222222112212221211111211211211111111111111111111", "positions_angstrom": [[3.868, 1.98, 10.217], [2.41, 7.655, 9.891], [5.949, 5.352, 11.578], [7.817, 4.798, 8.074], [0.125, 4.079, 12.215], [1.522, 1.25, 6.324], [5.402, 3.393, 7.818], [4.64, 0.647, 6.455], [6.994, 1.944, 12.401], [2.52, 8.545, 5.504], [4.08, 4.748, 9.827], [1.077, 5.396, 6.804], [4.46, 0.602, 9.569], [9.558, 6.74, 8.036], [8.636, 4.002, 6.918], [9.442, 0.943, 9.306], [2.119, 7.178, 11.398], [3.071, 0.876, 6.21], [10.462, 2.067, 8.677], [5.5, 1.745, 15.021], [1.88, 8.403, 12.429], [7.591, 6.65, 9.927], [4.12, 10.175, 14.843], [10.002, 5.361, 11.484], [5.655, 0.2, 10.606], [0.516, 9.264, 12.615], [4.08, 1.214, 14.368], [1.106, 8.886, 6.221], [8.601, 5.779, 12.197], [4.436, 5.568, 5.822], [0.708, 10.421, 5.761], [0.646, 2.818, 9.93], [4.964, 9.688, 5.821], [10.241, 6.297, 6.616], [1.336, 2.779, 5.718], [6.639, 0.461, 11.877], [4.375, 5.09, 11.374], [8.055, 10.243, 11.319], [3.485, 2.293, 11.768], [9.46, 0.388, 10.829], [3.386, 6.279, 11.854], [9.603, 4.992, 9.967], [2.011, 4.146, 6.35], [9.725, 8.466, 13.273], [1.316, 8.785, 7.848], [4.153, 4.334, 8.302], [1.907, 2.126, 12.066], [5.995, 3.208, 6.293], [0.04, 7.7, 5.838], [4.352, 5.691, 7.443], [0.68, 6.443, 11.443], [0.768, -0.153, 13.746], [7.597, 3.036, 6.188], [9.241, 5.176, 5.949], [3.183, 10.096, 9.538], [0.494, 2.674, 11.54], [7.219, 6.351, 11.494], [9.753, 3.099, 7.659], [6.817, 7.681, 12.236], [5.626, 4.54, 5.428], [3.855, 8.33, 7.743], [4.02, 8.399, 6.113], [4.667, 7.1, 5.377], [5.421, 1.825, 5.689], [1.115, 1.322, 7.869], [6.52, 10.094, 13.271], [2.792, 3.655, 7.704], [5.012, 0.698, 8.039], [2.661, 8.774, 8.765], [3.067, 4.83, 5.308], [3.972, 3.766, 12.203], [8.626, 5.834, 9.004], [3.406, 5.142, 17.504], [7.392, 4.862, 17.584], [1.72, 1.729, 23.382], [5.245, 5.174, 19.548], [3.096, 9.052, 16.408], [5.44, 7.868, 19.58], [6.97, 8.126, 22.955], [1.718, 5.54, 21.86], [-0.031, 8.127, 22.958], [-0.03, 2.876, 22.957], [6.97, 6.653, 21.567], [1.648, 7.632, 15.888], [-0.031, 9.378, 21.373], [0.123, 7.616, 18.08], [-0.03, 1.405, 21.567], [5.22, 6.981, 23.381], [-0.03, 4.128, 21.374], [6.2, 9.955, 15.516], [8.717, 9.42, 23.328], [9.105, 6.453, 15.938], [1.775, 5.4, 19.616], [6.627, -0.15, 17.499], [8.718, 1.729, 23.381], [8.647, 2.645, 19.303], [3.47, 8.126, 22.958], [6.968, 1.404, 21.567], [5.108, 1.202, 18.308], [5.219, 5.54, 21.859], [7.618, 3.632, 14.909], [-0.022, 4.974, 17.678], [6.718, 2.389, 17.628], [-0.018, 2.661, 14.64], [1.719, 6.98, 23.383], [1.283, 0.038, 19.396], [5.218, 0.291, 21.856], [8.719, 6.979, 23.382], [1.388, 10.51, 16.25], [3.523, 0.031, 17.701], [3.467, 4.126, 21.376], [-0.32, 9.247, 19.269], [6.969, 9.377, 21.371], [1.777, 6.352, 17.756], [3.467, 9.376, 21.374], [5.041, 8.481, 16.301], [1.717, 9.421, 23.331], [1.718, 0.291, 21.858], [-0.03, 6.654, 21.568], [8.719, 0.291, 21.856], [5.219, 1.73, 23.382], [5.218, 4.172, 23.333], [1.679, 2.775, 19.381], [8.638, 7.931, 19.634], [6.969, 2.876, 22.958], [3.469, 1.404, 21.568], [8.762, 5.167, 19.753], [3.469, 6.652, 21.571], [6.967, 4.127, 21.374], [1.716, 4.171, 23.334], [6.93, 3.812, 19.311], [8.719, 5.54, 21.858], [6.846, 9.029, 19.301], [5.802, 5.921, 15.624], [5.177, 2.721, 19.643], [1.834, 1.253, 17.946], [3.485, 3.955, 19.239], [8.719, 4.169, 23.33], [2.811, 2.023, 14.864], [8.515, 1.139, 17.773], [5.22, 9.422, 23.33], [-0.106, 3.687, 19.286], [8.838, 6.463, 18.21], [3.469, 2.875, 22.958], [7.289, 6.888, 15.782], [3.056, 7.804, 18.028], [1.107, 1.303, 14.788], [9.548, 4.069, 15.83], [3.55, 2.502, 17.728], [-0.262, 8.655, 15.734], [7.899, 8.753, 13.14], [0.096, 9.768, 11.111], [9.801, 1.626, 11.82], [-0.169, 2.208, 17.495], [5.499, 0.082, 19.801], [7.987, 0.785, 15.463], [7.238, 7.561, 17.568], [5.049, 6.75, 17.879], [9.524, 9.899, 17.398], [5.852, 3.876, 16.106], [7.616, 8.544, 14.99], [8.638, 0.093, 19.614], [4.22, 1.229, 12.738], [7.474, 1.983, 14.176]]}, "notes_on_the_results": {"known_limit": "Where our DFT code holds a lanthanide's 4f shell in the core, it uses pslibrary's PAW files with an added f projector. That projector was set by agreement with VASP, so a repeat in VASP isn't wholly independent. "}, "run_times": ["melt and quench of 2 cells with the learned potential PET-MAD, 64 runs (164 atoms): 2,379 to 7,115 s each on 4 vCPUs (AMD EPYC, Intel Xeon).", "r²SCAN relaxation in our DFT code, 128 runs (164 atoms): 133 to 1,207 s each on 16 vCPUs (AMD EPYC, Intel Xeon).", "HSE06 single point in our DFT code, 4 runs (164 atoms): 446 to 975 s each on 16 vCPUs (AMD EPYC, Intel Xeon)."]}